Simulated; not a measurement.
{"formula": "Ce4ThO9", "space_group": "I-4", "property": "orbital make-up of the electronic states", "method": {"name": "r²SCAN+U (U = 1 eV on Ce), with Löwdin's projections of the states", "program": "dft", "known_error": "We haven't tested it with a U on an f shell, and without a U another choice of orbitals often changes a share by 10 to 60% of itself, and typically moves a centre by 0.1 eV, or by 0.3 for an early metal's d and 0.7 for a metal's p."}, "notes": ["The DFT code projects the states on free atoms' orbitals, made orthogonal by Löwdin's method, and our own script averages over energy, so counts and shares are approximate.", "A shell's centre is the mean energy of the middle 80% of its filled states, over all its element's atoms, and its marks are the means around their 10% and 90% points. Its count includes its share of the bonds, so a formally empty shell has one too.", "What a shell has below the lowest energy that is counted, as in the 2s bands of N, O and F, is left out, so its count can be short.", "Energies are from the Fermi level, and states are counted down to −12 eV. A shell may have gaps between its marks, so its centre is a mean and needn't be a level. Weight in a distant band can pull a mark far out, and the centre too.", "The U lowers the filled states of the shell that it acts on and raises the empty ones, so these figures depend on its size.", "Densities of states are of both spins, and are converged to about 5%, except beside narrow peaks and in dips. Those at the Fermi level are averaged over about 0.1 eV, so beside a steep edge they take in its tail.", "The rest of the states lies in shells that aren't named, such as most elements' outer s, or in no orbital, as between the atoms. Most metals' empty p shells aren't projected on, so their neighbours' counts and shares take in part of that weight.", "The d shells of Ce and Th are wide enough to take in part of the neighbours' states, so their weight in the filled states and at the Fermi level can be too high.", "The f shell of Th is empty in the free atom, so its count is mixed in from other states, and its weight in the filled states and at the Fermi level depends much on the projection.", "These states are calculated without spin–orbit coupling, which would split Ce 4f, Th 5f and Th 6d.", "The remaining notes are on the crystal's structure and ground state.", "r²SCAN+U can choose the wrong magnetic order, or give one to a crystal that really has none."], "caution": "The crystal's structure or ground state is in some doubt; see the notes after the results.", "structure": {"cell": {"a": 8.731, "c": 5.597}, "sites": [["Ce", "8g", 0.1101, 0.2886, 0.475], ["Th", "2a", 0, 0, 0], ["O", "2c", 0, 0.5, 0.25], ["O", "8g", 0.0904, 0.8097, 0.2549], ["O", "8g", 0.0947, 0.7724, 0.7531]], "relaxed_in": "r²SCAN+U (U = 1 eV on Ce)", "starting_structure": "a calculated one from the Alexandria database"}, "values": {"filled_shells": {"Ce 5d": {"electrons_per_atom": 1.3, "centre_eV": -4.47, "lower_mark_eV": -5.4, "upper_mark_eV": -3.2}, "Ce 4f": {"electrons_per_atom": 1.0, "centre_eV": -1.54, "lower_mark_eV": -3.9, "upper_mark_eV": 0.0}, "Th 6d": {"electrons_per_atom": 1.3, "centre_eV": -4.71, "lower_mark_eV": -5.4, "upper_mark_eV": -3.4}, "Th 5f": {"electrons_per_atom": 0.6, "centre_eV": -3.5, "lower_mark_eV": -4.7, "upper_mark_eV": -2.6}, "O 2p": {"electrons_per_atom": 4.7, "centre_eV": -3.76, "lower_mark_eV": -5.1, "upper_mark_eV": -2.6}}, "states_at_the_fermi_level_per_eV_per_atom": 1.33, "mean_states_per_eV_per_atom_in_ranges_from_the_fermi_level": {"−1.5 to 0 eV": 0.095, "−0.3 to 0 eV": 0.48, "0 to 0.3 eV": 0.48, "0 to 1.5 eV": 0.97}, "shares_at_the_fermi_level_percent": {"Ce 4f": 96, "O 2p": 2, "Ce 5d": 1, "the rest": 1}, "states_at_the_fermi_level_per_eV_per_atom_of_its_element": {"Ce 5d": 0.049, "Ce 4f": 4.46, "Th 6d": 0.023, "Th 5f": 0.028, "O 2p": 0.041}}, "ground_state": {"method": "r²SCAN+U", "program": "dft", "energy_above_hull_meV_per_atom": 26, "magnetic_order": "ferromagnetic", "kind_of_order_is_decided_in_this_method": false}, "notes_on_the_results": {"notes": ["Within 1.5 eV of the Fermi level the density of states, per eV and atom and averaged over about 0.1 eV, is highest (5.26) at the upper end of that range. Unaveraged, it is under 0.002, as in a gap or a very light band, from about −2.34 to −0.14 eV.", "The remaining notes are on the crystal's structure and ground state.", "One compound that might be among its lowest competing phases, Ce₁₆O₂₇ (from the Materials Project, space group P1, with 86 atoms in its primitive cell), went uncalculated, so the energy above the hull may be too low.", "The magnetic order is undecided, since the lowest states are too close to rank with confidence.", "The electrons with a U may settle in several states, and this is the lowest that a search found in this cell.", "The ground state's Fermi level lies about 0.1 eV above a gap of about 2.2 eV, with 2 electrons between them for every 14 atoms, and less than 0.1 eV below a gap of about 0.9 eV, with 2 holes between them for every 14 atoms.", "The crystal comes out as a metal with its U, which suits insulators: a U favours moments, and an order of charges or orbitals that would open a gap can be missed."]}, "run_times": {"this_property": ["r²SCAN+U single point with density of states (14 atoms, 8×8×8 k-mesh, 14×14×14 k-mesh for the density of states, spin-polarised): 6.1 min on 16 vCPUs (Intel Xeon)."]}}